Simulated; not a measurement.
{"step": "CHCHCHC* → CHCHC* + CH*", "face": "Ru(0001)", "about": "Part of a network of reactions for the thermal atomic layer deposition of Ru on itself. The slab was cut from the crystal at rev-vdW-DF2's lattice (a = 2.711, c = 4.276 Å), and is 6.4 Å thick, with its lowest 50% of atoms held. In rev-vdW-DF2's tests of this slab with Cl, CO and an adatom, a finer k-mesh than the energies' moved an energy of adsorption by up to 0.01 eV (0.5%), a wider cell (where the site was the same) by 0.01 eV (0.6%), and more held layers by 0.07 eV (3.3%), where the percentages are of those energies' mean size.", "method": "Plane-wave PAW DFT in our DFT code. rev-vdW-DF2 made the structures and vibrations, from starts that learned potentials proposed, and r²SCAN+rVV10, optB88-vdW and RPBE are single points on those structures. optB88-vdW is close kin to rev-vdW-DF2, so their agreement shows little, and RPBE has no dispersion, so it binds large fragments too weakly. A star marks what is adsorbed. Each fragment is alone in its cell on a clean face, where a film that grows is crowded and rough. Energies are electronic, with no zero-point energy unless they say so. The slab is Ru64, with its lowest 32 atoms held, in a cell of 1.02 nm² by 22.5 Å, with a dipole correction. Its k-mesh is 2×2 shifted for structures and 3×3 shifted for energies, which are extrapolated from a Gaussian smearing of 0.2 eV. Each energy had a search for lower electronic states. rev-vdW-DF2's also tested for a magnet, and the other methods have spin only where it found one. Wavenumbers are with the slab held still, so by the reduced mass the stretch of a bond to one of its atoms is too low, by up to about half where that atom is much the lighter. Reactants and products are each at their lowest found, and apart, from runs that aren't among those timed here. Atoms count as bonded within 1.22 times the sum of their covalent radii plus 0.1 Å, and hollows of different stacking aren't told apart.", "search": "The learned potential PET-MAD began 18 scans and 40 guesses with the bonds half made, and refined the lowest, which it also tried at 24 other places. Another learned potential climbed from 32 copies of the lowest tops. DFT tried 1 of the lowest paths, and a lower one may exist. Moves between sites and conformers are taken to be faster than the step. One calculator jumped between all these structures, which is the likely cause of any warning on its trajectory's energy.", "known_errors": ["Against 15 barriers of small molecules on Ru, Rh, Ir and NiAl, derived from measurements (three are those of functionals that match molecular beams, one of them RPBE), the mean absolute error was 0.41 eV (46% of the mean size) in rev-vdW-DF2, 0.50 (55%) in r²SCAN+rVV10, 0.35 (39%) in optB88-vdW and 0.16 (18%) in RPBE. On average rev-vdW-DF2 put the 7 from the gas 0.56 eV (77%) too low, the 5 splittings on the surface 0.29 eV (31%) too low and the 3 recombinations 0.28 eV (22%) too high. In rev-vdW-DF2, 29 differences between them of over 0.2 eV (0.87 on average) were 58% off, and 86% had the right sign. So rev-vdW-DF2 missed our pass mark (0.2 eV and 25%, with differences under 50% off and 85% right in sign). RPBE met it. Trends between faces are barely tested. No measured case had a halogen, a precursor or a large ligand, or was on Mo or a silicide.", "A random 162 steps were searched again on PET-MAD alone, about three times as hard and from another seed. In rev-vdW-DF2 its top was over 0.1 eV lower (about 14% of a typical barrier) in 24, and that much higher in 11. Only 10 of the lower ones were converged saddles that lead to the products, and those were at most 0.5 eV lower.", "As a test of the program alone, VASP made r²SCAN+rVV10 single points on the same structures for 1099 steps of smaller fragments without spin. Its barriers differed from our DFT code's by a mean 0.004 eV (0.6% of their mean size), and by at most 0.03."], "outcome": "The top is a saddle that was converged on DFT's forces, with a negative curvature along its mode. DFT relaxations from its two sides gave the structures before and after it. Those could stop at 0.05 eV/Å, so either may be a shelf and no true minimum.", "top_above_the_reactants_eV": {"rev-vdW-DF2": 0.83, "r²SCAN+rVV10": 0.87, "optB88-vdW": 0.85, "RPBE": 0.84, "range": "0.04 eV, 5% of their mean size (0.04 eV without RPBE)"}, "reaction_energy_eV": {"rev-vdW-DF2": -0.01, "r²SCAN+rVV10": -0.1, "optB88-vdW": -0.03, "RPBE": 0.0, "range": "0.10 eV, of values near zero (0.09 eV without RPBE)", "signs": "too near zero to tell"}, "rates": {"about": "By transition-state theory, at kT/h over the highest in free energy of the top and the two sides, with no tunnelling, diffusion or count of equivalent paths. Where two fragments meet, a constant is per site, and is to be multiplied by both coverages. The adsorbate's atoms vibrate harmonically on a rigid slab, with imaginary modes and those under 50 cm⁻¹ raised to that, which understates the entropy of what is loosely bound.", "°C": [200, 300, 400], "forward": {"rev-vdW-DF2_zero_point_change_to_the_top_eV": -0.05, "rev-vdW-DF2_prefactor_over_the_top_at_300_°C_per_s": "7.0e+12", "log10_rate_constant_per_s": {"rev-vdW-DF2": [4.5, 6.0, 7.0], "r²SCAN+rVV10": [4.0, 5.6, 6.7], "optB88-vdW": [4.3, 5.8, 6.9], "RPBE": [4.3, 5.9, 7.0], "range": [0.5, 0.4, 0.3], "range_without_RPBE": [0.5, 0.4, 0.3]}}, "backward": {"rev-vdW-DF2_zero_point_change_to_the_top_eV": 0.01, "rev-vdW-DF2_prefactor_over_the_top_at_300_°C_per_s": "5.5e+12", "log10_rate_constant_per_s": {"rev-vdW-DF2": [3.6, 5.2, 6.4], "r²SCAN+rVV10": [2.2, 4.1, 5.4], "optB88-vdW": [3.3, 4.9, 6.1], "RPBE": [3.6, 5.2, 6.3], "range": [1.4, 1.1, 1.0], "range_without_RPBE": [1.4, 1.1, 1.0]}}}, "in_rev-vdW-DF2": {"apart": {"CHCHCHC*": "C to 3 Ru (×2); C to 1 Ru (×2)", "CH*": "C to 3 Ru", "CHCHC*": "C to 3 Ru; C to 1 Ru; C to 2 Ru"}, "along_the_path": {"before": {"eV_against_the_top_on_the_structures_mesh": -0.84, "parting_C4–C6_Å": 1.44, "bonded": "C to 3 Ru (×2); C to 1 Ru (×2)"}, "top": {"eV_against_the_top_on_the_structures_mesh": 0.0, "parting_C4–C6_Å": 1.91, "bonded": "C to 3 Ru (×2); C to 1 Ru; C to 2 Ru"}, "after": {"eV_against_the_top_on_the_structures_mesh": -0.65, "parting_C4–C6_Å": 2.67, "bonded": "C to 3 Ru (×3); C to 1 Ru"}}, "at_the_top": {"bonds_to_the_slab_Å": {"C1–Ru(s)": [1.98, 2.01, 2.11], "C2–Ru(s)": [2.22], "C4–Ru(s)": [2.11, 2.48], "C6–Ru(s)": [2.04, 2.06, 2.11]}, "own_bonds_Å": {"C1–C2": 1.43, "C2–H3": 1.09, "C2–C4": 1.43, "C4–H5": 1.1, "C4–C6": 1.91, "C6–H7": 1.1}, "bader_charge_e": -1.02, "bader_charges_e": {"C1": -0.48, "C2": -0.07, "H3": 0.07, "C4": -0.2, "H5": 0.06, "C6": -0.48, "H7": 0.09}, "work_function_eV": {"clean": 5.3, "with_it": 4.72}, "d_band_centre_of_the_bonded_atoms_when_clean_eV": -1.46, "largest_move_of_a_slab_atom_Å": 0.12, "wavenumbers_cm-1": "450i 209 289 384 413 457 487 494 554 661 682 760 842 904 1025 1123 1174 1292 2975 2995 3047", "structure_Å": "C1 0.00 0.00 1.28; C2 -1.11 -0.21 2.16; H3 -1.11 -0.91 2.99; C4 -2.24 0.64 1.91; H5 -3.06 0.60 2.64; C6 -1.42 2.29 1.42; H7 -1.30 2.62 2.46; Ru(s) 1.34 -0.85 0.09; Ru(s) -0.03 1.62 0.09; Ru(s) -1.51 -0.85 0.07; Ru(s) -2.81 1.55 0.10; Ru(s) -1.44 3.92 0.08"}}, "run_times": ["a search for a fragment's poses with the learned potential PET-MAD (71 atoms): 184 s on 16 vCPUs (AMD EPYC).", "a search for a step's saddles with the learned potential PET-MAD (71 atoms): 533 s on 16 vCPUs (AMD EPYC).", "rev-vdW-DF2 search for a saddle and its ends in our DFT code, with the learned potential PET-MAD choosing the steps (71 atoms): 365 s on 16 vCPUs (AMD EPYC).", "rev-vdW-DF2 relaxation of a slab in our DFT code (64 atoms): 29 s on 16 vCPUs (AMD EPYC).", "rev-vdW-DF2 single point on a slab in our DFT code, with a search for lower electronic states, 3 runs (64 to 71 atoms): 16 to 310 s each on 16 vCPUs (AMD EPYC).", "r²SCAN+rVV10 single point on a slab in our DFT code, with a search for lower electronic states, 2 runs (64 to 71 atoms): 101 to 130 s each on 16 vCPUs (AMD EPYC).", "optB88-vdW single point on a slab in our DFT code, with a search for lower electronic states, 2 runs (64 to 71 atoms): 32 to 43 s each on 16 vCPUs (AMD EPYC).", "RPBE single point on a slab in our DFT code, with a search for lower electronic states, 2 runs (64 to 71 atoms): 24 to 27 s each on 16 vCPUs (AMD EPYC).", "searches for saddles and their ends with a learned potential, and not DFT (71 atoms): 17 s on one shared H100.", "rev-vdW-DF2 force constants of an adsorbate by finite differences in our DFT code, 2 runs (71 atoms): 232 to 237 s each on 16 vCPUs (AMD EPYC)."]}